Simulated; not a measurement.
{"formula": "C14H18CuMo4N10O13", "space_group": "P-1", "property": "orbital make-up of the electronic states", "method": {"name": "r²SCAN+rVV10, with Löwdin's projections of the states", "program": "our DFT code", "known_error": "In our tests on 61 crystals, our DFT code and VASP agreed within 0.05 eV on a centre and 1 point on a share nine times in ten, but another choice of orbitals often changes a share by 10 to 60% of itself, and typically moves a centre by 0.1 eV, or by 0.3 for an early metal's d and 0.7 for a metal's p."}, "notes": ["Our DFT code projects the states on free atoms' orbitals, made orthogonal by Löwdin's method, and our own script averages over energy, so counts and shares are approximate.", "A shell's centre is the mean energy of the middle 80% of its filled states, over all its element's atoms, and its marks are the means around their 10% and 90% points. Its count includes its share of the bonds, so a formally empty shell has one too.", "Energies are from the valence-band top, and states are counted down to −12 eV. A shell may have gaps between its marks, so its centre is a mean and needn't be a level. Weight in a distant band can pull a mark far out, and the centre too.", "The shares of the highest filled and the lowest empty state are means over any states that are degenerate with them. Those within 0.3 eV can differ, since a flatter band nearby can outweigh that state.", "The rest of the states lies in shells that aren't named, such as most elements' outer s, or in no orbital, as between the atoms. Most metals' empty p shells aren't projected on, so their neighbours' counts and shares take in part of that weight.", "The remaining notes are on the crystal's structure and ground state.", "r²SCAN binds monovalent Cu in oxides too weakly against divalent Cu and the metal, by about 0.1 eV for each Cu atom in our test against measurement. So it makes Cu₂O unstable against CuO and Cu, though the real one is stable.", "Without a U, the gap in r²SCAN+rVV10 of a compound with moments on an open d shell can be several times too narrow.", "r²SCAN+rVV10 can choose the wrong magnetic order, or give one to a crystal that really has none."], "caution": "Some of these results are doubtful; see the notes after them.", "values": {"filled_shells": {"Cu 3d": {"electrons_per_atom": 9.2, "centre_eV": -2.06, "lower_mark_eV": -4.7, "upper_mark_eV": -0.4}, "Mo 4d": {"electrons_per_atom": 3.4, "centre_eV": -4.54, "lower_mark_eV": -6.2, "upper_mark_eV": -2.9}, "C 2p": {"electrons_per_atom": 2.7, "centre_eV": -4.97, "lower_mark_eV": -9.4, "upper_mark_eV": -0.8}, "O 2p": {"electrons_per_atom": 4.7, "centre_eV": -2.93, "lower_mark_eV": -5.5, "upper_mark_eV": -1.3}, "N 2p": {"electrons_per_atom": 3.4, "centre_eV": -5.09, "lower_mark_eV": -10.6, "upper_mark_eV": -0.8}, "H 1s": {"electrons_per_atom": 0.6, "centre_eV": -5.5, "lower_mark_eV": -9.6, "upper_mark_eV": -3.1}}, "shares_within_0.3_eV_of_the_valence_band_top_percent": {"C 2p": 39, "N 2p": 28, "Cu 3d": 15, "O 2p": 11, "H 1s": 3, "Mo 4d": 1, "the rest": 3}, "shares_within_0.3_eV_of_the_conduction_band_bottom_percent": {"Cu 3d": 56, "O 2p": 14, "Mo 4d": 10, "N 2p": 9, "C 2p": 1, "the rest": 11}, "shares_of_the_highest_filled_state_percent": {"Cu 3d": 49, "O 2p": 27, "C 2p": 10, "N 2p": 8, "Mo 4d": 2, "the rest": 5}, "shares_of_the_lowest_empty_state_percent": {"Cu 3d": 52, "Mo 4d": 14, "O 2p": 13, "N 2p": 8, "C 2p": 1, "the rest": 11}, "other_spins_edge_below_the_valence_band_top_eV": 0.05, "other_spins_edge_above_the_conduction_band_bottom_eV": 0.61, "top_and_bottom_have_opposite_spins": false}, "structure": {"cell": {"a": 7.653, "b": 8.137, "c": 10.301, "alpha": 72.91, "beta": 87.89, "gamma": 79.97}, "sites": [["Cu", "1a", 0, 0, 0], ["Mo", "2i", 0.1619, 0.388, 0.8981], ["Mo", "2i", 0.4124, 0.6521, 0.0719], ["C", "2i", 0.1338, 0.9576, 0.2781], ["C", "2i", 0.1451, 0.3032, 0.5282], ["C", "2i", 0.2321, 0.118, 0.5606], ["C", "2i", 0.2408, 0.1966, 0.2423], ["C", "2i", 0.2561, 0.0065, 0.4801], ["C", "2i", 0.3429, 0.8433, 0.5606], ["C", "2i", 0.3976, 0.6812, 0.5211], ["O", "1c", 0, 0.5, 0], ["O", "2i", 0.0566, 0.2188, 0.88], ["O", "2i", 0.1273, 0.5415, 0.7447], ["O", "2i", 0.2853, 0.8401, 0.9744], ["O", "2i", 0.3086, 0.5818, 0.2231], ["O", "2i", 0.3538, 0.4816, 0.9861], ["O", "2i", 0.3973, 0.2633, 0.8714], ["N", "2i", 0.1175, 0.0415, 0.1484], ["N", "2i", 0.1868, 0.1903, 0.1254], ["N", "2i", 0.2106, 0.0519, 0.3415], ["N", "2i", 0.3047, 0.0186, 0.6817], ["N", "2i", 0.371, 0.8523, 0.6847], ["H", "2i", 0.0273, 0.3257, 0.4643], ["H", "2i", 0.0962, 0.8328, 0.326], ["H", "2i", 0.1084, 0.3413, 0.6198], ["H", "2i", 0.2318, 0.3907, 0.4696], ["H", "2i", 0.2834, 0.6201, 0.5144], ["H", "2i", 0.3001, 0.2996, 0.2589], ["H", "2i", 0.3062, 0.0524, 0.769], ["H", "2i", 0.4616, 0.707, 0.4221], ["H", "2i", 0.4879, 0.5874, 0.5977]], "relaxed_in": "r²SCAN+rVV10", "starting_structure": "a measured one from the Crystallography Open Database"}, "ground_state": {"method": "r²SCAN+rVV10", "program": "our DFT code", "energy_above_hull_meV_per_atom": 195, "magnetic_order": "ferromagnetic", "kind_of_order_is_decided_in_this_method": false}, "notes_on_the_results": {"notes": ["What a shell has below the lowest energy that is counted, as in the 2s bands of N, O and F, is left out, so its count can be short. That limit may run through a band here, so the marks and centres of N 2p may depend on it.", "The remaining notes are on the crystal's structure and ground state.", "The magnetic order is undecided, since the lowest states are too close to rank with confidence. The spins lie 7.7 Å or more apart and hardly couple, so they would be paramagnetic at all but the lowest temperatures.", "The gap depends on the order: in r²SCAN+rVV10 and on the same k-points, another state, with opposed spins and no net moment, has a gap that is 0.06 eV wider."]}, "run_times": {"this_property": ["Our DFT code, r²SCAN+rVV10 single point with density of states (60 atoms, 48 k-points, 384-point k-mesh for the density of states, spin-polarised): 7.5 min on 16 vCPUs (AMD EPYC)."]}}